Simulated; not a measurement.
{"formula": "Bi2Ga4O9", "space_group": "Pbam", "property": "infrared spectrum", "method": {"name": "r²SCAN, from the harmonic vibrations at Γ and the Born charges", "program": "dft", "known_error": "In our tests of r²SCAN on 200 measured infrared and Raman lines of 41 crystals, half of the frequencies were within 1.6% and nine in ten within 7%, soft ones worst, but no intensity was compared with a measurement."}, "notes": ["By symmetry, the optical modes are 12Ag + 12B1g + 9B2g + 9B3g, seen in Raman spectra alone; 8B1u + 14B2u + 14B3u, seen in infrared spectra alone; and 9Au, seen in neither.", "The lines are at their harmonic, transverse frequencies, and a negative one is imaginary. Stability away from Γ wasn't calculated. Only some are described one by one, mostly the strongest. Intensities are areas, averaged over directions and for a mole of the formula as it's written. A relative one has the largest as 100, and is null where symmetry forbids the line. Brackets give the direction of the field that is absorbed. Only the main shares of the kinetic energy are given. A line with no motion named may still stretch bonds.", "The values leave out spin–orbit coupling.", "The remaining notes are on the crystal's structure and ground state.", "With spin–orbit coupling a gap in r²SCAN is usually too narrow, so it needn't be nearer the real one than the gap without."], "caution": "Some of these results are doubtful; see the notes after them.", "structure": {"cell": {"a": 7.965, "b": 8.309, "c": 5.906}, "sites": [["Bi", "4g", 0.1748, 0.3297, 0], ["Ga", "4e", 0, 0, 0.2582], ["Ga", "4h", 0.1493, 0.6632, 0.5], ["O", "2d", 0, 0.5, 0.5], ["O", "4g", 0.1473, 0.0685, 0], ["O", "4h", 0.1321, 0.0927, 0.5], ["O", "8i", 0.1301, 0.7929, 0.2433]], "relaxed_in": "r²SCAN", "starting_structure": "a measured one from the Crystallography Open Database"}, "values": {"infrared_active_lines": 36, "strongest_line_cm-1": null, "as_calculated_for_the_unstable_structure": {"strongest_line_cm-1": 417, "its_intensity_km_per_mol": 1466, "total_intensity_km_per_mol": 11533, "highest_polar_longitudinal_frequency_cm-1": 877, "lines": [{"frequency_cm-1": -39, "symmetry": "Au", "relative_intensity": null, "raman_active": false, "kinetic_energy": "O 56%, Bi 35%"}, {"frequency_cm-1": 342, "symmetry": "B3u (∥ a)", "relative_intensity": 71, "raman_active": false, "kinetic_energy": "O 74%, Ga 25%"}, {"frequency_cm-1": 362, "symmetry": "B2u (∥ b)", "relative_intensity": 51, "raman_active": false, "kinetic_energy": "O 85%"}, {"frequency_cm-1": 399, "symmetry": "B1u (∥ c)", "relative_intensity": 86, "raman_active": false, "kinetic_energy": "O 82%, Ga 18%", "motion": "stretches Ga–O"}, {"frequency_cm-1": 417, "symmetry": "B2u (∥ b)", "relative_intensity": 100, "raman_active": false, "kinetic_energy": "O 95%"}, {"frequency_cm-1": 453, "symmetry": "B1u (∥ c)", "relative_intensity": 41, "raman_active": false, "kinetic_energy": "O 97%", "motion": "stretches Ga–O"}, {"frequency_cm-1": 494, "symmetry": "B3u (∥ a)", "relative_intensity": 49, "raman_active": false, "kinetic_energy": "O 91%", "motion": "stretches Ga–O"}, {"frequency_cm-1": 618, "symmetry": "B1u (∥ c)", "relative_intensity": 70, "raman_active": false, "kinetic_energy": "O 92%", "motion": "stretches Ga–O"}, {"frequency_cm-1": 670, "symmetry": "B3u (∥ a)", "relative_intensity": 30, "raman_active": false, "kinetic_energy": "O 92%", "motion": "stretches Ga–O"}, {"frequency_cm-1": 865, "symmetry": "B3u (∥ a)", "relative_intensity": 9, "raman_active": false, "kinetic_energy": "O 94%", "motion": "stretches Ga–O"}], "all_absorbing_lines_cm-1": [53, 73, 92, 107, 115, 117, 130, 140, 158, 168, 191, 203, 214, 236, 278, 291, 310, 311, 342, 362, 363, 382, 399, 417, 453, 494, 555, 561, 569, 618, 648, 670, 691, 693, 861, 865], "their_relative_intensities": [16, 5, 1, 0, 8, 4, 10, 7, 0, 4, 4, 2, 29, 1, 20, 24, 29, 0, 71, 51, 18, 20, 86, 100, 41, 49, 5, 0, 1, 70, 23, 30, 25, 6, 19, 9]}}, "measured": ["The measured highest infrared-active phonon that isn't an LO mode is 851 cm⁻¹, by infrared absorption, on a powder (Rüscher et al., Diffusion Fundamentals, 2010).", "A measured frequency includes anharmonicity, which a harmonic one leaves out, and a mode that the measurement doesn't see can lie higher."], "ground_state": {"method": "r²SCAN", "program": "dft", "energy_above_hull_meV_per_atom": 0, "magnetic_order": "none"}, "notes_on_the_results": {"notes": ["The second strongest line, at 399 cm⁻¹, is 86% as strong as the strongest, so a small error could make them change places. No line or strength counts as a value, since the structure is unstable.", "The Born charges, as means over directions and each element's atoms, are 3.96 for Bi, 3.15 for Ga and −2.28 for O.", "An imaginary frequency means that in r²SCAN the crystal would distort along that vibration. Moving the atoms along the vibration at 39i cm⁻¹ would lower the space group to P2_12_12.", "The remaining notes are on the crystal's structure and ground state.", "The ground state's band edges weren't searched for again with spin–orbit coupling, so its gap with that may be too wide.", "Without spin–orbit coupling, a wide gap in r²SCAN of an oxide of Bi is typically within about 10% of the measured edge of absorption."]}, "run_times": {"this_property": ["r²SCAN DFPT Γ-point phonons, permittivity and Born charges with their ground state (30 atoms, 24 k-points, 96-point k-mesh for the field's response in a reduced basis): 7.4 min on 16 vCPUs (AMD EPYC)."]}}